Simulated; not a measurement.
{"formula": "Sr3P4", "space_group": "Fdd2", "property": "point defect", "of": {"defect": "Sr vacancy", "site": ["Sr", "16b", 0.0022, 0.1684, 0.5048]}, "method": {"name": "HSE06 supercell at one k-point, with the atoms held where r²SCAN+rVV10 left them after a search in PBEsol, and corrected for its size", "program": "VASP 6.6.1, with our DFT code for the band gap and the permittivities, and pydefect 0.10.1 for the correction", "known_error": "This sort of defect wasn't checked systematically, but donors' levels deeper than 0.1 eV were 0.3 eV from measured ones on average, and anion vacancies' 0.5 eV."}, "notes": ["Charges from +2 to −2 were calculated, in a supercell of 56 atoms whose images lie 11.7 Å apart. There, at one mean-value k-point, away from Γ, VASP relaxed 14 defect structures with PBEsol, and then, with r²SCAN+rVV10, the best at each charge that the defect held. A relaxation stops, often at its first step in the second functional, once it is predicted to gain under 4 meV more in the first or 8 meV in the second, and that gain is counted. One that runs out of steps may have up to 50 meV left. The size correction (after Kumagai and Oba) uses a static permittivity of 12.3 to 16.3 by axis. Of two sites it is on the one that is lowest at a charge of 0, by 0.09 eV in PBEsol. Its other charges were started only there, and on another site its levels may differ."], "caution": "Some of these results are doubtful; see the notes after them.", "structure": {"cell": {"a": 14.26, "b": 17.33, "c": 5.833}, "sites": [["Sr", "8a", 0, 0, 0], ["Sr", "16b", 0.0022, 0.1684, 0.5048], ["P", "16b", 0.0808, 0.4988, 1.002], ["P", "16b", 0.0915, 0.1726, 0.9948]], "relaxed_in": "r²SCAN+rVV10", "starting_structure": "a measured one from the Crystallography Open Database"}, "values": {"host_band_gap_eV": 1.5, "stable_charges": null, "transition_levels": [{"charges": "0/-2", "above_valence_band_eV": null, "below_conduction_band_eV": null}]}, "ground_state": {"method": "r²SCAN+rVV10", "program": "our DFT code", "energy_above_hull_meV_per_atom": 0, "magnetic_order": "none"}, "notes_on_the_results": {"notes": ["VASP then ran HSE06 on three of the defect's structures and on the perfect cell, with the atoms held. Those are the states that were stable in r²SCAN or might become so, and the hybrid hasn't tested any other charge. The valence-band top is the perfect cell's highest level, moved by r²SCAN's step from its k-point to the true top, and the gap of 1.5 eV is HSE06's by our DFT code.", "A charge of +2 isn't counted, since its last carriers are probably the band's own, which only so small a cell holds near the defect.", "As the Fermi level rises through the gap, the defect's charge seems to go from +2 to 0, then −2. (+2/0) isn't settled: at a charge of +1, its electron might trap itself in so polar a crystal, and no distortion that would trap it was calculated. Whatever that state's energy, the charges +2 and 0 cross 0.09 eV above the valence-band top and 1.40 eV below the conduction-band bottom. The charge of 0 may not be stable at all, since the state at a charge of +1 may lie lower. (0/−2) isn't settled: at a charge of −1, its hole might trap itself in so polar a crystal, and no distortion that would trap it was calculated. Whatever that state's energy, the charges 0 and −2 cross 0.60 eV above the valence-band top and 0.90 eV below the conduction-band bottom. The charge of 0 may not be stable at all, since the state at a charge of −1 may lie lower.", "Counting from the valence-band top, the study from r²SCAN+rVV10's energies, in the same gap, has (0/−2) unsettled at 0.65 eV. Not all of that study's levels are settled.", "At a charge of 0, its 8 nearest P (at first 3.06 to 3.24 Å away) move by up to 0.2 Å outwards and 0.6 Å inwards. At a charge of −2, its 8 nearest P (at first 3.06 to 3.24 Å away) move about 0.05 Å outwards. At a charge of +2, its 8 nearest P (at first 3.06 to 3.24 Å away) move by up to 0.2 Å outwards and 0.7 Å inwards.", "At a charge of +2 a carrier has a wide orbital, which in so small a cell gains up to 0.09 eV too much by exchange with itself, so it may be bound that much less.", "The study in r²SCAN has these doubts, which the hybrid hasn't tested. Two or more of the vacancy's holes can bond the anions around it in many ways, and the search began from few of those. In our tests on cations' vacancies a wider one lowered some states by over 1 eV, and changed the stable charges of 25 of 38, mostly by adding a positive one low in the gap. So at the charges that hold that many holes the energy may be too high, and a stable charge or a level may be missing or wrong.", "The remaining notes are on the crystal's structure and ground state.", "At its size, the gap in r²SCAN+rVV10 is typically 20 to 40% too narrow, by our tests, and can be under half the real one."]}, "run_times": {"this_property": ["Our DFT code, r²SCAN single point, 2 runs (14 atoms): 14 s (24 k-points) and 38 s (160 k-points) on 4 vCPUs (AMD EPYC).", "Our DFT code, r²SCAN single point with band energies (14 atoms, 24 k-points, bands at 45 k-points): 9 s on 16 vCPUs (AMD EPYC).", "Our DFT code, r²SCAN single point with band energies, 3 runs (14 atoms): from 17 s (24 k-points, bands at 15 k-points) to 23 s (24 k-points, bands at 26 k-points) on 4 vCPUs (AMD EPYC), summing to 60 s.", "Our DFT code, HSE06 single point with band energies (14 atoms, 75 k-points, bands at 4 k-points): 4.7 min on 16 vCPUs (AMD EPYC).", "Our DFT code, r²SCAN DFPT Γ-point phonons, permittivity and Born charges with their ground state (14 atoms, 81 k-points, further k-points of its own for the field's response): 76 s on 16 vCPUs (AMD EPYC).", "pydefect, finite-size charge corrections, 16 runs: 2 s each on 4 vCPUs, summing to 32 s.", "Its runs, timed or not, include those on the perfect crystal, and the semilocal search for the defect's structures."]}}